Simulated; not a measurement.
{"material": "amorphous SiO₂/largely crystalline HfO₂ with an oxide layer of 50% C and 50% Ca", "family": "dipole layers between amorphous silica and largely crystalline hafnia", "design": {"dopant": "C", "codopant": "Ca", "share": 50}, "added_cations_1e14_per_cm2": {"C": 3.63, "Ca": 3.63}, "method": "Learned potentials made this structure. NEP89 quenched the two films, and PET-MAD relaxed them, and then, with every mass set to 25 u, melted the middle of the stack at 5000 K, held it at 3200 K for 4.5 ps, cooled it to 1400 K in 9 ps and then to 100 K, and relaxed it. r²SCAN at 500 eV (PAW, Γ point, dipole correction) then relaxed it for up to 12 steps, towards 0.12 eV/Å. Atoms tagged 0 stayed where the potentials put them, and those tagged 2 moved as one body. The undoped stacks' and crystalline oxides' values were calculated beforehand in the DFT code, with the same PAW files. A threshold shift is the vacuum step of a blank, which is the same stack with a layer of HfO₂, less this stack's. In trials with C alone, no chain of bonds joined the silica to the hafnia in 12 of 16 cells. The shift of such a cell is that of two separate faces with the oxide between them, and not of a bonded gate stack. About half of the carbon was free CO₂.", "check_against_measurements": "This method missed its check: for six elements, differences between mean shifts were 0.32 V off, where 0.25 was allowed and predicting no change gives 0.44. That supports a large change's direction, and not its size. The other quantities are unchecked. No measured shift was compared for C. No measured shift was compared for Ca.", "limits": "There is no silicon channel, gate metal or fixed charge, and the layer was put at the interface by hand. The potentials have no explicit long-range electrostatics. PET-MAD's energies favour large dipoles more than r²SCAN's do, so it probably exaggerates differences between layers. The slab's free faces can set its gap. The melt's height is fixed by an assumed volume for each oxide, which the added thickness mostly repeats.", "note": "This is one small glass. Its step scatters from glass to glass by 0.6 to 1.2 V, depending on the layer, so only the mean of many is a prediction. A state's shares are as the DFT code divides it among the atoms, and another division would give other shares.", "zero_of_the_shifts": "The blank only adds HfO₂ to HfO₂, which should shift nothing, yet its vacuum step lies 0.26 ± 0.05 V from that of the stack with no layer, for an unknown cause. So the zero of these shifts is unsure by about that much, and those from the blank were mostly more negative than the measured ones.", "threshold_shift_of_all_cells_V": {"mean": -0.777, "standard_error": 0.092, "cells": 124, "mean_from_the_stack_with_no_layer": -0.517}, "r2SCAN": {"vacuum_step_hafnia_less_silica_eV": 0.093, "slab_gap_eV": 3.436, "highest_filled_state_shares": {"O": 0.94, "Si": 0.0, "Hf": 0.03, "C": 0.0, "Ca": 0.02}, "lowest_empty_state_shares": {"O": 0.67, "Si": 0.3, "Hf": 0.0, "C": 0.02, "Ca": 0.01}, "threshold_shift_V": -1.918, "largest_force_left_eV_per_angstrom": 0.565, "dopants": {"C": {"effective_coordination_number": 2.7, "oxygen_bond_angstrom": 1.254, "share_of_its_oxygens_on_Si": 0.0, "share_of_its_oxygens_on_Hf": 0.45}, "Ca": {"effective_coordination_number": 4.91, "oxygen_bond_angstrom": 2.331, "share_of_its_oxygens_on_Si": 0.0, "share_of_its_oxygens_on_Hf": 0.79}}, "Si_O_Si_bridges": 48, "oxygens_on_one_Si": 0, "O_O_bonds": 0}, "structure_from_the_learned_potentials": {"cell_angstrom": [10.5, 10.5, 30.0], "elements": "O Si O O O O O O Si Si O O O Si O O O Si O O Si O O O Si Si O Si Si Si Si O O O O O O Si Si O Si O Si O O O O O Si Si O O O Si O O O Si O O Si O Si O O Si Si O O O O O Hf O O O Hf O O O O O O O O O Hf O Hf O O O O O O O Hf O O O O O Hf O Hf O O O Hf O Hf Hf Hf O O O Hf O Hf Hf O O O Hf Hf O Hf O Hf O O Hf O O O Hf O Hf Hf Hf O Hf O O C Ca O O O C O Ca O O O O O C C Ca Ca O O O", "tags": "11000011000111110101000110110001100010001001010111000100100101010110100021211122221122221212212211122111121222221212111121122122212211111212211111111111111111111111", "positions_angstrom": [[0.289, 10.427, 19.153], [0.743, 1.172, 9.526], [7.84, 9.416, 5.962], [8.157, 5.403, 7.751], [1.144, 0.239, 6.208], [3.814, 4.537, 5.949], [6.645, 8.79, 10.537], [6.747, 0.945, 10.02], [5.002, 1.686, 6.484], [2.759, 5.348, 6.912], [5.724, 2.92, 5.738], [4.463, 1.631, 12.514], [4.518, 10.274, 10.444], [4.363, 0.023, 12.051], [7.681, 5.005, 11.959], [6.056, 6.99, 12.423], [7.448, 3.324, 9.259], [9.312, 5.203, 11.666], [1.737, 1.59, 8.33], [2.887, 10.133, 12.689], [8.158, 5.497, 6.123], [0.932, 2.723, 6.01], [3.029, 6.828, 6.33], [9.365, 5.042, 10.057], [9.619, 8.308, 12.022], [9.995, 9.21, 9.014], [9.711, 8.564, 10.441], [1.005, 2.937, 11.856], [6.322, 9.556, 6.528], [4.019, 7.942, 6.946], [8.679, 4.283, 8.801], [5.495, 5.69, 10.242], [9.788, 6.679, 12.21], [1.177, 5.092, 6.81], [6.14, 9.698, 8.146], [0.122, 8.522, 5.965], [0.998, 1.526, 12.761], [4.744, 5.787, 8.808], [5.435, 4.437, 6.192], [9.903, 0.354, 9.063], [6.112, 5.493, 11.759], [5.652, 0.36, 5.867], [0.051, 3.935, 6.588], [5.098, 4.354, 12.416], [9.838, 3.474, 7.983], [4.946, 2.925, 10.295], [8.956, 8.503, 8.001], [1.462, 0.149, 10.592], [1.347, 10.494, 12.198], [6.17, 2.332, 9.382], [4.578, 7.365, 8.382], [5.369, 8.294, 6.114], [9.338, 4.465, 5.634], [6.601, 8.507, 12.142], [8.583, 6.984, 5.723], [2.973, 9.179, 6.855], [0.454, 2.51, 10.393], [1.333, 9.26, 6.812], [5.412, 1.902, 8.029], [2.618, 3.386, 11.795], [9.041, 8.372, 6.38], [5.532, 9.614, 12.762], [1.845, 1.586, 6.711], [8.15, 8.689, 12.627], [5.596, 4.886, 7.755], [4.254, 3.103, 11.749], [6.001, 10.023, 9.713], [3.397, 1.702, 6.301], [0.299, 9.308, 12.639], [3.217, 5.222, 8.494], [0.969, 8.95, 8.369], [6.674, 5.241, 5.494], [6.467, 7.75, 24.08], [7.454, 1.186, 17.379], [10.424, 6.011, 24.453], [3.528, 5.98, 20.833], [0.09, 8.204, 20.048], [5.861, 4.807, 19.551], [2.365, 9.508, 24.5], [5.17, 9.499, 24.45], [2.684, 4.252, 22.676], [10.464, 4.263, 22.49], [7.617, 6.993, 18.674], [6.646, 2.228, 19.746], [2.366, 6.002, 24.494], [7.94, 0.753, 22.689], [6.466, 0.75, 24.076], [7.612, 9.504, 24.506], [3.773, 4.251, 19.629], [10.471, 0.754, 22.493], [5.298, 7.559, 19.535], [10.416, 2.515, 24.444], [2.69, 0.752, 22.685], [8.724, 9.042, 20.603], [5.221, 7.744, 22.491], [7.942, 7.757, 22.695], [5.865, 10.37, 16.812], [3.984, 5.452, 17.854], [0.854, 8.845, 16.441], [5.213, 4.249, 22.484], [2.36, 2.506, 24.495], [3.875, 2.597, 20.909], [2.106, 10.07, 17.637], [0.449, 6.647, 16.342], [6.24, 2.768, 17.578], [10.472, 7.768, 22.5], [6.806, 4.622, 17.04], [7.936, 4.258, 22.683], [3.804, 6.001, 22.967], [7.607, 2.504, 24.495], [9.054, 6.007, 22.979], [1.216, 4.256, 24.073], [5.818, 6.186, 17.94], [5.219, 0.746, 22.488], [2.904, 0.6, 19.208], [5.169, 5.995, 24.445], [7.147, 7.629, 20.438], [1.943, 6.776, 10.758], [3.418, 7.919, 20.234], [0.219, 4.232, 20.251], [5.165, 2.502, 24.442], [0.314, 6.284, 20.318], [4.167, 9.659, 20.928], [1.222, 7.757, 24.083], [1.217, 0.756, 24.078], [7.2, 9.278, 15.603], [3.806, 9.503, 22.972], [7.612, 6.0, 24.504], [9.05, 2.508, 22.97], [9.009, 4.322, 19.108], [10.422, 9.515, 24.464], [3.8, 2.503, 22.965], [8.987, 2.648, 20.94], [4.455, 2.616, 18.453], [2.357, 8.277, 18.611], [7.529, 4.018, 20.457], [3.771, 10.144, 16.55], [6.462, 4.251, 24.072], [4.829, 1.012, 20.033], [9.058, 9.507, 22.984], [2.691, 7.755, 22.688], [1.453, 0.652, 20.621], [1.104, 2.518, 20.694], [1.839, 4.386, 19.051], [0.324, 7.788, 16.911], [2.01, 5.091, 16.928], [1.447, 1.272, 16.467], [7.714, 7.096, 15.785], [5.393, 1.705, 16.032], [2.305, 6.596, 11.845], [2.183, 3.184, 15.617], [8.516, 0.816, 19.348], [1.595, 9.084, 20.962], [7.998, 5.976, 21.05], [5.817, 7.949, 16.65], [5.783, 10.267, 18.768], [10.43, 4.118, 12.298], [1.263, 2.57, 16.33], [6.964, 8.063, 15.976], [3.447, 1.386, 15.074], [8.916, 5.695, 17.282], [2.676, 6.422, 12.929], [10.114, 7.827, 17.996], [0.33, 3.212, 16.845]]}, "structure_after_r2SCAN": {"cell_angstrom": [10.5, 10.5, 30.0], "elements": "O Si O O O O O O Si Si O O O Si O O O Si O O Si O O O Si Si O Si Si Si Si O O O O O O Si Si O Si O Si O O O O O Si Si O O O Si O O O Si O O Si O Si O O Si Si O O O O O Hf O O O Hf O O O O O O O O O Hf O Hf O O O O O O O Hf O O O O O Hf O Hf O O O Hf O Hf Hf Hf O O O Hf O Hf Hf O O O Hf Hf O Hf O Hf O O Hf O O O Hf O Hf Hf Hf O Hf O O C Ca O O O C O Ca O O O O O C C Ca Ca O O O", "tags": "11000011000111110101000110110001100010001001010111000100100101010110100021211122221122221212212211122111121222221212111121122122212211111212211111111111111111111111", "positions_angstrom": [[0.384, 9.824, 18.59], [0.746, 1.169, 9.534], [7.84, 9.416, 5.962], [8.157, 5.403, 7.751], [1.144, 0.239, 6.208], [3.814, 4.537, 5.949], [6.641, 8.776, 10.51], [6.744, 0.943, 10.014], [5.002, 1.686, 6.484], [2.759, 5.348, 6.912], [5.724, 2.92, 5.738], [4.481, 1.621, 12.454], [4.511, 10.264, 10.416], [4.367, 0.016, 12.026], [7.678, 4.999, 11.937], [6.049, 6.99, 12.408], [7.448, 3.324, 9.259], [9.314, 5.189, 11.67], [1.737, 1.59, 8.33], [2.898, 10.132, 12.664], [8.158, 5.497, 6.123], [0.932, 2.723, 6.01], [3.029, 6.828, 6.33], [9.37, 5.03, 10.054], [9.65, 8.282, 12.012], [9.995, 9.21, 9.014], [9.752, 8.535, 10.424], [0.998, 2.921, 11.861], [6.322, 9.556, 6.528], [4.019, 7.942, 6.946], [8.679, 4.283, 8.801], [5.51, 5.688, 10.226], [9.821, 6.658, 12.174], [1.177, 5.092, 6.81], [6.14, 9.698, 8.146], [0.122, 8.522, 5.965], [0.967, 1.5, 12.723], [4.744, 5.787, 8.808], [5.435, 4.437, 6.192], [9.903, 0.354, 9.063], [6.114, 5.49, 11.754], [5.652, 0.36, 5.867], [0.051, 3.935, 6.588], [5.07, 4.371, 12.4], [9.838, 3.474, 7.983], [4.946, 2.944, 10.28], [8.956, 8.503, 8.001], [1.473, 0.137, 10.575], [1.353, 10.48, 12.188], [6.168, 2.333, 9.387], [4.578, 7.365, 8.382], [5.369, 8.294, 6.114], [9.338, 4.465, 5.634], [6.615, 8.498, 12.119], [8.583, 6.984, 5.723], [2.973, 9.179, 6.855], [0.467, 2.514, 10.38], [1.333, 9.26, 6.812], [5.412, 1.902, 8.029], [2.612, 3.372, 11.792], [9.041, 8.372, 6.38], [5.541, 9.605, 12.728], [1.845, 1.586, 6.711], [8.168, 8.672, 12.55], [5.596, 4.886, 7.755], [4.246, 3.1, 11.738], [5.999, 10.019, 9.713], [3.397, 1.702, 6.301], [0.316, 9.291, 12.617], [3.217, 5.222, 8.494], [0.969, 8.95, 8.369], [6.674, 5.241, 5.494], [6.647, 7.154, 23.464], [7.566, 0.748, 16.942], [10.603, 5.416, 23.837], [3.634, 5.356, 20.214], [0.14, 7.617, 19.423], [5.929, 4.04, 18.757], [2.545, 8.912, 23.884], [5.35, 8.903, 23.833], [2.864, 3.657, 22.06], [10.644, 3.668, 21.874], [7.642, 6.439, 18.09], [6.66, 1.606, 19.325], [2.546, 5.406, 23.878], [8.119, 0.158, 22.073], [6.645, 0.155, 23.46], [7.791, 8.908, 23.89], [3.779, 3.626, 18.98], [10.65, 0.159, 21.877], [5.313, 6.942, 18.907], [10.596, 1.919, 23.828], [2.869, 0.157, 22.069], [8.842, 8.467, 20.019], [5.4, 7.149, 21.875], [8.122, 7.162, 22.079], [6.032, 9.938, 16.322], [4.033, 4.882, 17.266], [0.864, 8.387, 15.85], [5.393, 3.654, 21.868], [2.539, 1.911, 23.879], [3.986, 2.004, 20.293], [2.156, 9.52, 17.114], [0.372, 6.218, 15.593], [6.363, 2.353, 17.125], [10.652, 7.173, 21.884], [6.851, 4.153, 16.325], [8.116, 3.663, 22.067], [3.984, 5.406, 22.351], [7.787, 1.908, 23.879], [9.234, 5.412, 22.363], [1.396, 3.66, 23.457], [5.86, 5.648, 17.311], [5.399, 0.15, 21.872], [3.005, -0.053, 18.693], [5.349, 5.399, 23.829], [7.134, 7.109, 19.845], [2.77, 6.914, 12.346], [3.447, 7.302, 19.644], [0.185, 3.596, 19.605], [5.344, 1.907, 23.826], [0.079, 5.66, 19.76], [4.312, 8.999, 20.328], [1.402, 7.162, 23.467], [1.396, 0.161, 23.462], [7.356, 8.82, 15.182], [3.985, 8.907, 22.356], [7.792, 5.405, 23.888], [9.229, 1.912, 22.354], [8.885, 3.772, 18.556], [10.601, 8.92, 23.848], [3.98, 1.908, 22.349], [9.103, 2.096, 20.322], [4.493, 1.985, 17.788], [2.356, 7.63, 18.004], [7.483, 3.429, 19.959], [3.884, 9.718, 16.119], [6.642, 3.656, 23.456], [4.936, 0.372, 19.492], [9.238, 8.912, 22.368], [2.87, 7.16, 22.072], [1.52, 0.061, 20.066], [1.208, 1.933, 19.988], [1.842, 3.912, 18.454], [0.307, 7.312, 16.254], [2.034, 4.873, 16.432], [1.482, 0.868, 16.162], [7.92, 6.657, 15.17], [5.634, 1.263, 15.516], [2.97, 6.516, 13.418], [2.018, 2.858, 15.326], [8.555, 0.23, 18.875], [1.687, 8.457, 20.348], [7.654, 5.394, 20.527], [5.936, 7.354, 15.983], [6.004, 9.656, 18.271], [10.415, 4.092, 12.298], [1.152, 2.148, 16.022], [7.119, 7.564, 15.421], [3.552, 1.219, 15.053], [8.945, 5.135, 16.705], [3.182, 6.1, 14.488], [10.156, 7.272, 17.378], [0.139, 2.671, 16.51]]}, "run_times": ["melt and quench of 2 cells with the learned potential PET-MAD, 64 runs (164 atoms): 2,156 to 4,932 s each on 4 vCPUs (AMD EPYC, Intel Xeon).", "r²SCAN relaxation, 125 runs (164 atoms): 141 to 1,114 s each on 16 vCPUs (AMD EPYC, Intel Xeon).", "HSE06 single point, 4 runs (164 atoms): 451 to 696 s each on 16 vCPUs (AMD EPYC)."]}